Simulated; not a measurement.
{"molecule": "Co(SiCl3)(CO)3", "what": "How tricarbonyl(trichlorosilyl)cobalt ionises, takes up an electron and breaks into ions, in the gas", "formula": "C3Cl3CoO3Si", "ligands": {"SiCl3": "trichlorosilyl", "CO": "carbonyl"}, "about": "Each species is calculated as one molecule in vacuum, in its lowest form found. Molecules are chosen to fill series, and some have never been made.", "series": ["The ions of Co(CO)3X, in the gas", "The ions of Co(SiCl3)(CO)ₙ, in the gas", "Ions by the loss of X from Co(CO)3X, in the gas", "Ions by the loss of SiCl3 from Co(SiCl3)(CO)ₙ, in the gas", "Ions by the loss of CO from Co(CO)3X, in the gas", "Ions by the loss of CO from Co(SiCl3)(CO)ₙ, in the gas"], "method": {"program": "PySCF 2.15.1, with density fitting. Our own code converges most of its orbitals, by direct minimisation, moves the atoms, and does some of its sums in a faster order.", "structures": "Relaxed in ωB97X-D3(BJ) and def2-TZVP (def2-SVP on C and H past 12 atoms), with core potentials beyond Kr, and with diffuse s and p functions for an anion. Differences of its forces gave the harmonic vibrations. Hirshfeld's charges and spins rest on spherical, spin-restricted Hartree–Fock atoms in their ground configurations, with fractional fillings.", "search": "A neutral's shapes, conformers and spins were searched with the learned potential OrbMol-v2, and then with DFT. Each ion was relaxed in its likely spins, first in def2-SVP, from the neutral's structure, from forms that the potential proposed and, with up to 8 atoms, from stretched and bent ones. It's the lowest form that any start reached, even if its bonds changed. Other isomers weren't searched for, and may lie lower. For Co(SiCl3)(CO)2, a low form with other bonds that the search had passed over was then tried in ωB97M-V. Whatever its spin, such a further form is given only if, with the shared terms, it's over 0.05 eV below the first in ωB97M-V, and below it in another functional too.", "energies": "Differences of single points on those structures, with all electrons and scalar relativity (X2C), in x2c-TZVPPall with diffuse s, p and d functions (on H, x2c-TZVPall with a diffuse s). Each electronic state is the lowest found in ωB97X-D3(BJ), and the other methods start from it. Open shells are unrestricted, and so is a singlet where that was found to lower it. The main method is ωB97M-V, whose VV10 term is added after convergence, and B2GP-PLYP is a double hybrid. Each species has the spin that is lowest in ωB97M-V, unless all three other functionals put another lower. PBE0, and r²SCAN more so, tend to spread a hole or an extra electron too widely, which makes such ions too stable. An anion counts only if it holds its electron, in ωB97M-V and at its own structure, since the energy of one that doesn't depends on the basis.", "shared_terms": "Every method's value includes the same spin–orbit shift, from two-component X2C with Boettger's screening, in a split-valence basis, with 30% exact and 70% non-collinear Slater exchange, whose spin part is scaled where a transition metal's spin would otherwise change. In tests that scaling itself lowered a state by up to 0.14 eV (2% of an ionisation energy), and which states had it isn't recorded. The shift can also miss much of a degenerate level's lowering, which matters most in small radicals of heavy metals. Adiabatic values and thresholds are for 0 K, with the same unscaled zero-point energies. Vertical ones have none. An affinity is positive where the anion lies below the neutral.", "neutrals_whose_search_was_refined_in_PBE0-D3(BJ)_in_dft": ["Co(SiCl3)(CO)3", "Co(CO)3", "SiCl3", "CO"]}, "checks_against_measurements": ["On 24 measured vertical ionisation energies of transition metals' compounds (d⁰ and d¹⁰ halides and oxides, metallocenes and two carbonyls), ωB97M-V is off by a mean of 0.22 eV (2.3%), which passes the limit of 5% that was set beforehand, as do its trends. It had no case like this one, so this counts as unchecked.", "On 23 measured adiabatic ionisation energies of transition metals' compounds (small oxides, carbonyls, Cp compounds and three monofluorides), ωB97M-V is off by a mean of 0.22 eV (2.9%), which passes the limit of 5% that was set beforehand, as do its trends. It had no case like this one, so this counts as unchecked.", "On 36 measured adiabatic electron affinities of transition metals' compounds (mostly oxides and carbonyls, with only two halides), ωB97M-V is off by a mean of 0.20 eV (9.8%), which passes the limit of 12% that was set beforehand, as do its trends. It had no case like this one, so this counts as unchecked.", "On 14 measured vertical detachment energies (two thirds of them of metal halides' closed-shell anions), ωB97M-V is off by a mean of 0.13 eV (2.7%), but that is too few to judge. It gave no value for 1 more. Its mean signed error is -2.0%, and its largest is 0.22 eV. Its differences between related molecules are 17% off, and 5 of the 5 that are clearly not zero have the right sign. The other methods' mean errors are PBE0-D3(BJ) 11.1% on 14, r²SCAN-D4 15.0% on 14, B2GP-PLYP-D3(BJ) 5.4% on 14, CCSD(T) 1.2% on 14.", "On 16 measured thresholds of dissociative ionisation (of halomethanes, three hydrides and three carbonyls), ωB97M-V is off by a mean of 0.25 eV (2.1%), which passes the limit of 3% that was set beforehand, as do its trends. It had no case like this one, so this counts as unchecked.", "Vertical affinities and the other thresholds have no check of their own."], "check_of_the_search": "120 of these molecules, of up to 25 atoms, were drawn at random and calculated again from other starts, with twice the search. Of 63 main-group ones, 59 kept their ionisation energies and adiabatic affinity within 0.05 eV (about 0.5% of an ionisation energy), and in 1 a value changed by over 0.2 eV or only one search found the ion. Of 57 with a transition metal, 54 kept their ionisation energies and adiabatic affinity within 0.05 eV (about 0.5% of an ionisation energy), and in none a value changed by over 0.2 eV or only one search found the ion.", "check_in_a_second_code": "Psi4 1.11 repeated ωB97M-V's single points for 56 small molecules drawn at random, from its own first guess and with no search for the electronic state. Of 99 adiabatic ionisation energies and affinities, 88 agree within 0.02 eV (about 0.2% of an ionisation energy, or 1% of an affinity), and 9 differ by over 0.1 eV. In 8 of those Psi4's total energies are the higher, as they would be if it stopped in a higher state. The median difference is 0.3 meV. ", "doubts": ["Some of these results are doubtful; see the notes after them."], "ionisation": {"vertical_ionisation_energy": {"eV": {"ωB97M-V": 8.15, "PBE0-D3(BJ)": 8.27, "r²SCAN-D4": 8.58, "B2GP-PLYP-D3(BJ)": 9.46}, "agreement": "They agree on its sign, and span 1.31 eV (16% of ωB97M-V's).", "of_which_eV": {"spin–orbit": -0.01}}, "adiabatic_ionisation_energy": {"eV": {"ωB97M-V": 7.28, "PBE0-D3(BJ)": 7.51, "r²SCAN-D4": 7.91, "B2GP-PLYP-D3(BJ)": 8.92}, "agreement": "They agree on its sign, and span 1.64 eV (23% of ωB97M-V's).", "of_which_eV": {"zero-point": -0.03, "spin–orbit": 0.0}}, "the_ion's_relaxation_from_the_neutral's_structure_in_ωB97M-V_eV": -0.84, "the_orbital_that_is_emptied_in_ωB97M-V": {"percent_on": {"Co 3d": 76, "C 2p": 8, "O 2p": 7}, "rms_radius_Å": 1.3, "without_that_electron_it_is_a": "doublet"}}, "attachment": {"vertical_electron_affinity": {"eV": {"ωB97M-V": 1.08, "PBE0-D3(BJ)": 1.28, "r²SCAN-D4": 1.31, "B2GP-PLYP-D3(BJ)": 0.57}, "agreement": "They agree on its sign, and span 0.74 eV (69% of ωB97M-V's).", "of_which_eV": {"spin–orbit": 0.0}}, "adiabatic_electron_affinity": {"eV": {"ωB97M-V": 2.84, "PBE0-D3(BJ)": 2.95, "r²SCAN-D4": 3.03, "B2GP-PLYP-D3(BJ)": 1.87}, "agreement": "They agree on its sign, and span 1.16 eV (41% of ωB97M-V's).", "of_which_eV": {"zero-point": 0.04, "spin–orbit": 0.0}}, "anion's_vertical_detachment_energy": {"eV": {"ωB97M-V": 3.54, "PBE0-D3(BJ)": 3.69, "r²SCAN-D4": 3.63, "B2GP-PLYP-D3(BJ)": 2.84}, "agreement": "They agree on its sign, and span 0.85 eV (24% of ωB97M-V's).", "of_which_eV": {"spin–orbit": 0.0}}, "the_ion's_relaxation_from_the_neutral's_structure_in_ωB97M-V_eV": -1.72, "the_extra_electron's_orbital_in_the_relaxed_anion_in_ωB97M-V": {"percent_on": {"Co 3d": 36, "C 2p": 21, "O 2p": 10, "Si 3s": 10, "Cl 3p": 6, "Si 3p": 6, "Co 4s": 4, "beyond the free atoms' filled and partly filled shells": 5}, "rms_radius_Å": 1.9, "without_that_electron_it_is_a": "singlet"}}, "breaking": {"a_threshold_is": "The least energy that an electron has to bring, for two parts at rest in their lowest forms. An ion can appear later than that, since no barrier or rate of breaking is calculated, and attachment happens only at the molecule's resonances, which aren't calculated either. A negative threshold means that the step gives out energy. To break a bond into neutrals or an ion pair, an electron usually has to excite the molecule first, which can take several eV more than the energy given. Only the breaks that are listed were calculated, and another, such as one within a ligand or the loss of H2 or HX, may need less.", "breaks": [{"parts": [{"species": "Co(CO)3", "name": "tricarbonylcobalt", "spins": {"Co(CO)3": "doublet", "Co(CO)3⁺": "triplet", "Co(CO)3⁻": "singlet"}, "in_ωB97M-V_eV": {"adiabatic ionisation energy": 6.86, "adiabatic electron affinity": 1.27}}, {"species": "SiCl3", "name": "silicon trichloride", "spins": {"SiCl3": "doublet", "SiCl3⁺": "singlet", "SiCl3⁻": "singlet"}, "in_ωB97M-V_eV": {"adiabatic ionisation energy": 7.75, "adiabatic electron affinity": 3.03}}], "thresholds": [{"bond dissociation energy at 0 K": "Co(SiCl3)(CO)3 → Co(CO)3 + SiCl3", "eV": {"ωB97M-V": 2.22, "PBE0-D3(BJ)": 2.13, "r²SCAN-D4": 2.42, "B2GP-PLYP-D3(BJ)": 3.94}, "agreement": "They agree on its sign, and span 1.81 eV (82% of ωB97M-V's).", "of_which_eV": {"zero-point": -0.09, "spin–orbit": 0.0}}, {"dissociative ionisation": "e⁻ + Co(SiCl3)(CO)3 → Co(CO)3⁺ + SiCl3 + 2 e⁻", "eV": {"ωB97M-V": 9.08, "PBE0-D3(BJ)": 9.34, "r²SCAN-D4": 10.23, "B2GP-PLYP-D3(BJ)": 10.93}, "agreement": "They agree on its sign, and span 1.85 eV (20% of ωB97M-V's).", "of_which_eV": {"zero-point": -0.12, "spin–orbit": 0.0}, "dissociation_energy_of_Co(SiCl3)(CO)3⁺_into_these_in_ωB97M-V_eV": 1.79}, {"dissociative ionisation": "e⁻ + Co(SiCl3)(CO)3 → Co(CO)3 + SiCl3⁺ + 2 e⁻", "eV": {"ωB97M-V": 9.97, "PBE0-D3(BJ)": 10.08, "r²SCAN-D4": 10.4, "B2GP-PLYP-D3(BJ)": 11.77}, "agreement": "They agree on its sign, and span 1.80 eV (18% of ωB97M-V's).", "of_which_eV": {"zero-point": -0.07, "spin–orbit": 0.0}, "dissociation_energy_of_Co(SiCl3)(CO)3⁺_into_these_in_ωB97M-V_eV": 2.68}, {"dissociative attachment": "e⁻ + Co(SiCl3)(CO)3 → Co(CO)3⁻ + SiCl3", "eV": {"ωB97M-V": 0.95, "PBE0-D3(BJ)": 0.6, "r²SCAN-D4": 0.3, "B2GP-PLYP-D3(BJ)": -1.04}, "agreement": "They disagree on its sign, and span 1.99 eV (209% of ωB97M-V's).", "of_which_eV": {"zero-point": -0.09, "spin–orbit": 0.0}, "dissociation_energy_of_Co(SiCl3)(CO)3⁻_into_these_in_ωB97M-V_eV": 3.79}, {"dissociative attachment": "e⁻ + Co(SiCl3)(CO)3 → Co(CO)3 + SiCl3⁻", "eV": {"ωB97M-V": -0.81, "PBE0-D3(BJ)": -0.67, "r²SCAN-D4": -0.27, "B2GP-PLYP-D3(BJ)": 1.09}, "agreement": "They disagree on its sign, and span 1.90 eV (235% of ωB97M-V's).", "of_which_eV": {"zero-point": -0.12, "spin–orbit": 0.0}, "dissociation_energy_of_Co(SiCl3)(CO)3⁻_into_these_in_ωB97M-V_eV": 2.03}, {"ion pair": "e⁻ + Co(SiCl3)(CO)3 → Co(CO)3⁺ + SiCl3⁻ + e⁻", "eV": {"ωB97M-V": 6.05, "PBE0-D3(BJ)": 6.55, "r²SCAN-D4": 7.54, "B2GP-PLYP-D3(BJ)": 8.08}, "agreement": "They agree on its sign, and span 2.03 eV (34% of ωB97M-V's).", "of_which_eV": {"zero-point": -0.15, "spin–orbit": 0.0}}]}, {"parts": [{"species": "Co(SiCl3)(CO)2", "name": "dicarbonyl(trichlorosilyl)cobalt", "spins": {"Co(SiCl3)(CO)2": "triplet", "Co(SiCl3)(CO)2⁺": "doublet", "Co(SiCl3)(CO)2⁻": "doublet"}, "in_ωB97M-V_eV": {"adiabatic ionisation energy": 7.17, "adiabatic electron affinity": 2.52}}, {"species": "CO", "name": "carbon monoxide", "spins": {"CO": "singlet", "CO⁺": "doublet"}, "in_ωB97M-V_eV": {"adiabatic ionisation energy": 14.21}, "notes": ["No form of CO⁻ was found that holds its electron and lies less than 1 eV above CO, in ωB97X-D3(BJ) and without zero-point energy."]}], "thresholds": [{"bond dissociation energy at 0 K": "Co(SiCl3)(CO)3 → Co(SiCl3)(CO)2 + CO", "eV": {"ωB97M-V": 1.05, "PBE0-D3(BJ)": 1.39, "r²SCAN-D4": 2.09, "B2GP-PLYP-D3(BJ)": 2.92}, "agreement": "They agree on its sign, and span 1.87 eV (178% of ωB97M-V's).", "of_which_eV": {"zero-point": -0.15, "spin–orbit": 0.0}}, {"dissociative ionisation": "e⁻ + Co(SiCl3)(CO)3 → Co(SiCl3)(CO)2⁺ + CO + 2 e⁻", "eV": {"ωB97M-V": 8.21, "PBE0-D3(BJ)": 8.6, "r²SCAN-D4": 9.27, "B2GP-PLYP-D3(BJ)": 10.11}, "agreement": "They agree on its sign, and span 1.90 eV (23% of ωB97M-V's).", "of_which_eV": {"zero-point": -0.11, "spin–orbit": 0.0}, "dissociation_energy_of_Co(SiCl3)(CO)3⁺_into_these_in_ωB97M-V_eV": 0.93}, {"dissociative ionisation": "e⁻ + Co(SiCl3)(CO)3 → Co(SiCl3)(CO)2 + CO⁺ + 2 e⁻", "eV": {"ωB97M-V": 15.26, "PBE0-D3(BJ)": 15.37, "r²SCAN-D4": 15.93, "B2GP-PLYP-D3(BJ)": 16.95}, "agreement": "They agree on its sign, and span 1.69 eV (11% of ωB97M-V's).", "of_which_eV": {"zero-point": -0.15, "spin–orbit": 0.0}, "dissociation_energy_of_Co(SiCl3)(CO)3⁺_into_these_in_ωB97M-V_eV": 7.98}, {"dissociative attachment": "e⁻ + Co(SiCl3)(CO)3 → Co(SiCl3)(CO)2⁻ + CO", "eV": {"ωB97M-V": -1.47, "PBE0-D3(BJ)": -1.27, "r²SCAN-D4": -0.84, "B2GP-PLYP-D3(BJ)": 0.56}, "agreement": "They disagree on its sign, and span 2.03 eV (138% of ωB97M-V's).", "of_which_eV": {"zero-point": -0.16, "spin–orbit": 0.0}, "dissociation_energy_of_Co(SiCl3)(CO)3⁻_into_these_in_ωB97M-V_eV": 1.37}, {"ion pair": "e⁻ + Co(SiCl3)(CO)3 → Co(SiCl3)(CO)2⁻ + CO⁺ + e⁻", "eV": {"ωB97M-V": 12.74, "PBE0-D3(BJ)": 12.71, "r²SCAN-D4": 13.0, "B2GP-PLYP-D3(BJ)": 14.59}, "agreement": "They agree on its sign, and span 1.88 eV (15% of ωB97M-V's).", "of_which_eV": {"zero-point": -0.15, "spin–orbit": 0.0}}]}], "notes": ["In ωB97M-V the lowest dissociative ionisation here is e⁻ + Co(SiCl3)(CO)3 → Co(SiCl3)(CO)2⁺ + CO + 2 e⁻, at 8.21 eV. It's the lowest in the other methods too.", "In ωB97M-V the lowest dissociative attachment here is e⁻ + Co(SiCl3)(CO)3 → Co(SiCl3)(CO)2⁻ + CO, at -1.47 eV. Another is lower in B2GP-PLYP-D3(BJ)."]}, "structures": [{"species": "Co(SiCl3)(CO)3", "spin": "singlet", "spins_relaxed": ["singlet", "triplet"], "electronic_energies_of_other_low_spins_over_this_one_eV": {"triplet": {"ωB97M-V": 0.16, "PBE0-D3(BJ)": 0.27, "r²SCAN-D4": 0.76, "B2GP-PLYP-D3(BJ)": 1.71}}, "in_ωB97X-D3(BJ)": {"parts": [{"part": "Co", "count": 1, "Hirshfeld_charge_e": -0.1}, {"part": "SiCl3", "count": 1, "distances_Å": {"Co–Si": 2.164}, "Hirshfeld_charge_e": 0.04}, {"part": "CO", "count": 2, "distances_Å": {"Co–C": 1.771}, "Hirshfeld_charge_e": -0.01}, {"part": "CO", "count": 1, "distances_Å": {"Co–C": 1.813}, "Hirshfeld_charge_e": 0.07}], "angles_degrees": {"C–Co–C": [98, 132], "C–Co–Si": [90, 161]}, "zero_point_energy_eV": 0.877, "atoms_Å": "Co 0.000 0.000 0.000; Cl 1.946 -1.678 -2.702; Si 1.181 -1.618 -0.818; Cl -0.812 -2.277 -0.866; Cl 2.286 -2.933 0.272; C 0.776 -0.242 1.573; O 1.328 -0.308 2.565; C 0.441 1.008 -1.387; O 0.783 1.707 -2.216; C -1.426 0.966 0.565; O -2.323 1.561 0.914"}}, {"species": "Co(SiCl3)(CO)3⁺", "spin": "doublet", "⟨S²⟩_in_ωB97M-V": 0.81, "spins_relaxed": ["doublet", "quartet"], "starts_relaxed": {"by the learned potential": 40, "by DFT": 6}, "in_ωB97X-D3(BJ)": {"parts": [{"part": "Co", "count": 1, "Hirshfeld_charge_e": 0.05, "Hirshfeld_spin": 1.08}, {"part": "SiCl3", "count": 1, "distances_Å": {"Co–Si": 2.206}, "Hirshfeld_charge_e": 0.44, "Hirshfeld_spin": -0.11}, {"part": "CO", "count": 2, "distances_Å": {"Co–C": 1.883}, "Hirshfeld_charge_e": 0.16, "Hirshfeld_spin": 0.01}, {"part": "CO", "count": 1, "distances_Å": {"Co–C": 1.935}, "Hirshfeld_charge_e": 0.2, "Hirshfeld_spin": 0.01}], "angles_degrees": {"C–Co–C": [100, 102], "C–Co–Si": [92, 161]}, "zero_point_energy_eV": 0.849, "atoms_Å": "Co 0.000 0.000 0.000; Cl 1.262 -2.970 -1.743; Si 0.857 -2.032 -0.034; Cl -1.206 -1.967 0.362; Cl 1.892 -2.752 1.507; C 1.343 0.626 1.161; O 2.157 0.988 1.843; C 0.733 0.416 -1.688; O 1.187 0.650 -2.686; C -1.289 1.434 0.167; O -2.019 2.276 0.261"}}, {"species": "Co(SiCl3)(CO)3⁻", "spin": "doublet", "⟨S²⟩_in_ωB97M-V": 0.78, "starts_relaxed": {"by the learned potential": 20, "by DFT": 3}, "in_ωB97X-D3(BJ)": {"parts": [{"part": "Co", "count": 1, "Hirshfeld_charge_e": -0.16, "Hirshfeld_spin": 0.8}, {"part": "SiCl3", "count": 1, "distances_Å": {"Co–Si": 2.209}, "Hirshfeld_charge_e": -0.45, "Hirshfeld_spin": 0.03}, {"part": "CO", "count": 3, "distances_Å": {"Co–C": 1.781}, "Hirshfeld_charge_e": -0.13, "Hirshfeld_spin": 0.06}], "angles_degrees": {"C–Co–C": [120], "C–Co–Si": [93]}, "zero_point_energy_eV": 0.834, "atoms_Å": "Co 0.000 0.000 0.000; Cl 0.837 2.303 -2.760; Si 0.355 2.058 -0.719; Cl 1.927 3.142 0.184; Cl -1.231 3.439 -0.527; C -1.369 -0.244 -1.113; O -2.239 -0.330 -1.858; C 1.631 -0.538 -0.471; O 2.697 -0.811 -0.800; C -0.300 0.547 1.668; O -0.477 0.975 2.719"}}], "notes_on_the_results": {"doubts": ["ωB97M-V lies 0.50 eV outside the other functionals' range for e⁻ + Co(SiCl3)(CO)3 → Co(CO)3⁺ + SiCl3⁻ + e⁻ (and over 0.3 eV for 3 more thresholds), so the main value is unsure. In smaller compounds of transition metals where it did so, CCSD(T) usually lay towards the others.", "The double hybrid lies 1.59 eV outside the other functionals' range for e⁻ + Co(SiCl3)(CO)3 → Co(SiCl3)(CO)2⁻ + CO⁺ + e⁻ (and over 0.6 eV for the anion's vertical detachment energy, the vertical ionisation energy, the adiabatic electron affinity, the adiabatic ionisation energy and 9 more thresholds). Either side may be wrong, as where one determinant describes a species badly.", "In the reference determinant of B2GP-PLYP-D3(BJ), Co(SiCl3)(CO)3⁺ is a mixture of spins (⟨S²⟩ is 1.21, against 0.75 for a pure doublet), which makes B2GP-PLYP-D3(BJ) less sure.", "In the reference determinant of B2GP-PLYP-D3(BJ), Co(SiCl3)(CO)3⁻ is a mixture of spins (⟨S²⟩ is 1.29, against 0.75 for a pure doublet), which makes B2GP-PLYP-D3(BJ) less sure.", "In the reference determinant of B2GP-PLYP-D3(BJ), Co(CO)3 is a mixture of spins (⟨S²⟩ is 1.42, against 0.75 for a pure doublet), which makes B2GP-PLYP-D3(BJ) less sure.", "The methods disagree on the spin of Co(SiCl3)(CO)2: the singlet is lower in r²SCAN-D4 and B2GP-PLYP-D3(BJ), by up to 0.83 eV. The relaxed Co(SiCl3)(CO)2 is taken as the triplet in every method.", "In the reference determinant of B2GP-PLYP-D3(BJ), Co(SiCl3)(CO)2⁺ is a mixture of spins (⟨S²⟩ is 1.11, against 0.75 for a pure doublet), which makes B2GP-PLYP-D3(BJ) less sure.", "In the reference determinant of B2GP-PLYP-D3(BJ), Co(SiCl3)(CO)2⁻ is a mixture of spins (⟨S²⟩ is 1.51, against 0.75 for a pure doublet), which makes B2GP-PLYP-D3(BJ) less sure.", "In the reference determinant of B2GP-PLYP-D3(BJ), Co(SiCl3)(CO)3⁺ at the neutral's structure is a mixture of spins (⟨S²⟩ is 0.94, against 0.75 for a pure doublet), which makes B2GP-PLYP-D3(BJ) less sure.", "In B2GP-PLYP-D3(BJ), Co(SiCl3)(CO)3⁺ at the neutral's structure slid away from the electronic state that it started in.", "In the reference determinant of B2GP-PLYP-D3(BJ), Co(SiCl3)(CO)3⁻ at the neutral's structure is a mixture of spins (⟨S²⟩ is 1.05, against 0.75 for a pure doublet), which makes B2GP-PLYP-D3(BJ) less sure."]}, "run_times": ["ωB97X-D3(BJ) relaxations of a neutral species, with its vibrations, and its single points in four functionals and with spin–orbit coupling, and its ions at that structure, its Hartree–Fock orbitals and its dipole in small fields, in PySCF, 4 runs (7 to 11 atoms): 992 to 5,327 s each on 8 vCPUs (AMD EPYC).", "search over the ions' shapes, conformers and spins, with the learned potential OrbMol-v2, 4 runs (4 to 11 atoms): 15 to 69 s each on 4 vCPUs (AMD EPYC, Intel Xeon).", "ωB97X-D3(BJ) relaxations of a cation, with its vibrations, and its single points in four functionals and with spin–orbit coupling, in PySCF, 3 runs (7 to 11 atoms): 854 to 5,326 s each on 8 vCPUs (AMD EPYC).", "ωB97X-D3(BJ) relaxations of an anion, with its vibrations, and its single points in four functionals and with spin–orbit coupling, in PySCF, 3 runs (7 to 11 atoms): 1,098 to 6,431 s each on 8 vCPUs (AMD EPYC).", "ωB97X-D3(BJ) relaxations of a neutral species, with its vibrations, and its single points in four functionals and with spin–orbit coupling, and its ions at that structure, its Hartree–Fock orbitals and its dipole in small fields, in PySCF, 2 runs (2 to 4 atoms): 21 to 231 s each on 4 vCPUs (AMD EPYC).", "ωB97X-D3(BJ) relaxations of a cation, with its vibrations, and its single points in four functionals and with spin–orbit coupling, in PySCF, 2 runs (2 to 4 atoms): 26 to 164 s each on 4 vCPUs (AMD EPYC).", "ωB97X-D3(BJ) relaxations of an anion, with its vibrations, and its single points in four functionals and with spin–orbit coupling, in PySCF (4 atoms): 212 s on 4 vCPUs (AMD EPYC).", "search over shapes, conformers and spins, with the learned potential OrbMol-v2 (9 atoms): 38 s on 4 vCPUs (AMD EPYC).", "ωB97X-D3(BJ) relaxations of an anion, in PySCF (2 atoms): 14 s on 4 vCPUs (AMD EPYC)."]}